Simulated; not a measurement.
{"formula": "AgCdInS3", "space_group": "Cm", "property": "point defect", "of": {"defect": "Cd on In's site"}, "method": {"name": "r²SCAN+rVV10 supercell at one k-point, searched from several starting structures in PBEsol, corrected for its size, and set against HSE06's band edges", "program": "VASP 6.6.1, with our DFT code for the band edges and the permittivity, and pydefect 0.10.1 for the correction"}, "notes": ["Charges from +3 to −1 were calculated, in a supercell of 48 atoms whose images lie 10.0 Å apart. There, at one mean-value k-point, away from Γ, VASP relaxed 15 defect structures with PBEsol, and then, with r²SCAN+rVV10, the best at each charge that the defect held. A relaxation stops, often at its first step in the second functional, once it is predicted to gain under 4 meV more in the first or 8 meV in the second, and that gain is counted. One that runs out of steps may have up to 50 meV left. The size correction (after Kumagai and Oba) uses a static permittivity of 9.2 to 10.3 by axis.", "Only the nearest neighbours are listed, so longer bonds may be left out.", "The remaining notes are on the crystal's structure and ground state.", "r²SCAN+rVV10 puts Cu's and Ag's filled d levels too high, so such a compound's gap is typically 0.6 to 1.1 eV too narrow, and can close."], "caution": "Some of these results are doubtful; see the notes after them.", "values": {"host_band_gap_eV": 1.25, "stable_charges": [0, -1], "further_charges_may_be_stable": true, "transition_levels": [{"charges": "0/-1", "above_valence_band_eV": null, "below_conduction_band_eV": null}], "formation_energy_with_fermi_level_at_valence_band_top_eV": {"+1": 1.57, "0": null, "-1": 0.98}, "formation_energy_with_fermi_level_in_mid_gap_eV": 0.35, "growth_for_these_energies": {"favours_the_defect": "most", "chemical_potentials_from_elements_at_0_K_eV": {"Cd": -1.49, "In": -1.96}, "in_equilibrium_with": ["the phases into which the crystal would decompose, in its place", "solid Ag₂S from the Materials Project", "solid CdS from the Materials Project", "solid CdIn₂S₄ from the Materials Project", "solid AgS₂ (structure by analogy)"]}, "opposite_growth": {"chemical_potentials_from_elements_at_0_K_eV": {"Cd": -1.25, "In": -1.6}, "in_equilibrium_with": ["the phases into which the crystal would decompose, in its place", "elemental Ag", "solid Ag₂S from the Materials Project", "solid CdS from the Materials Project", "solid CdIn₂S₄ from the Materials Project"], "adds_to_formation_energy_eV": 0.12}}, "structure": {"cell": {"a": 13.647, "b": 4.076, "c": 5.87, "beta": 115.59}, "sites": [["Ag", "2a", 0, 0, 0], ["Cd", "2a", 0.3358, 0, 0.3373], ["In", "2a", 0.6627, 0, 0.6511], ["S", "2a", 0.167, 0, 0.9073], ["S", "2a", 0.5004, 0, 0.2547], ["S", "2a", 0.829, 0, 0.5848]], "relaxed_in": "r²SCAN+rVV10", "starting_structure": "a calculated one, made by putting other elements into a structure from the Materials Project or the Crystallography Open Database and relaxing it with the learned potential PET-OMat"}, "ground_state": {"method": "r²SCAN+rVV10", "program": "our DFT code", "energy_above_hull_meV_per_atom": 20, "magnetic_order": "none"}, "notes_on_the_results": {"notes": ["Aligned by the mean electrostatic potential, HSE06's valence-band top lies 0.46 eV below r²SCAN+rVV10's, and its conduction-band bottom 0.24 eV above r²SCAN+rVV10's, whose gap is 0.55 eV with the supercell's settings. Unless it is said below, a deep level stays put while those edges move, so its depth changes by that edge's shift.", "The level (0/−1) isn't settled: at a charge of 0, the search for a trapped hole found only one that has at most a quarter of its orbital on any one atom, and whose depth this method can't give. Such a carrier can still be a small polaron that one atom shares with its neighbours. By r²SCAN or r²SCAN+rVV10, with the self-interaction taken out, most that we examined had over two thirds of their orbital on seven atoms. It isn't known whether the defect can turn positive.", "At a charge of −1, it has 4 S at 2.48 to 2.58 Å, where In had 4 S at 2.42 to 2.52 Å.", "At a charge of +1 it or the atoms near it can rearrange, but the best such structure that was found misses being stable by 0.73 eV where it comes nearest: it has 4 S at 2.45 to 2.73 Å, where In had 4 S at 2.42 to 2.52 Å, and lies 0.7 Å off the site, and 2 S atoms have moved 0.9 to 1.1 Å off their sites, and two S have formed a bond of 2.12 Å.", "These energies put the crystal 20 meV per atom above its competing phases of other formulas, which is within the functional's error, so it is taken as level with them, which narrows the chemical potentials' range or fixes them.", "These further numbers aren't settled. A state at a charge of 0 isn't counted, since a carrier might trap itself more deeply. If it is counted, then by r²SCAN+rVV10's own states, at +2, +1, 0 and −1, (0/−1) lies 0.08 eV inside the valence band. A carrier in a wide orbital is counted from its band edge there, and moves with it from r²SCAN to HSE06. The energy of a hole in a wide orbital depends on the cell. At its one k-point, the perfect crystal's highest filled level lies 0.33 eV below the valence-band top. At a charge of 0 the search for a trapped hole found one that is bound by 0.34 eV, but only 20% of it lies on its leading atom. The distortion that traps the hole costs 0.14 eV, so that its light would peak at 0.77 eV.", "These numbers aren't settled, and are only for information. With the Fermi level at the valence-band top, the formation energy came out at 0.84 eV or less at a charge of 0. A bound isn't a run's energy, but that of the next charge with a weakly bound carrier added.", "With the Fermi level at the valence-band top, the formation energy is 2.12 eV at a charge of +2. By these runs that charge is never stable, and in a larger cell the defect may not keep it.", "With the Fermi level less than 0.28 eV below the conduction-band bottom its energy is below zero, so it would form until it had pushed the Fermi level back."], "on_the_method": {"known_error": "This sort of defect wasn't checked systematically, but donors' levels deeper than 0.1 eV were 0.4 eV from measured ones on average, and anion vacancies' 0.6 eV; formation energies were 0.5 eV off for Schottky and Frenkel pairs, nearly all in halides, and a like calculation of neutral oxygen vacancies was 0.8 eV off."}}, "run_times": {"this_property": ["Our DFT code, r²SCAN single point, 2 runs (6 atoms): 6 s (64 k-points) and 18 s (243 k-points) on 4 vCPUs (Intel Xeon).", "Our DFT code, r²SCAN single point with band energies, 2 runs (6 atoms, 144 k-points): 10 s (bands at 10 k-points) and 29 s (bands at 283 k-points) on 4 vCPUs (Intel Xeon).", "Our DFT code, HSE06 single point with band energies (6 atoms, 135 k-points, bands at 1 k-point): 2.4 min on 16 vCPUs (Intel Xeon).", "Our DFT code, r²SCAN single point with band energies (6 atoms, 135 k-points, bands at 4 k-points): 5 s on 4 vCPUs (Intel Xeon 6975P-C).", "Our DFT code, r²SCAN DFPT Γ-point phonons, permittivity and Born charges with their ground state (6 atoms, 243 k-points, further k-points of its own for the field's response): 7 s on one H100 GPU.", "pydefect, finite-size charge corrections, 21 runs: 2 to 4 s each on 4 vCPUs, summing to 51 s.", "Its runs, timed or not, include those on the perfect crystal, and any on an element, but not those behind its hull of competing phases."]}}